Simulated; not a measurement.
{"formula": "CuNi2Ge4O12", "space_group": "P-1", "property": "magnetic ground state among collinear orders", "method": {"name": "r²SCAN+U (U = 2.4 eV on Ni)", "program": "dft", "known_error": "On oxides and halides with a U in our tests, it told rightly whether a magnet has a net moment or is an antiferromagnet in 158 of 184, missed measured ordered moments by 0.3 μB on average, and gave an order to 10 of 11 that really have none. Its competing phases and elements may have used any of our builds. Put on one zero, their energies agreed within 0.13 meV per atom in nine of ten, but about one magnetic run in fifty ended in another state."}, "notes": ["The moments are spins alone, and a site's is that within a sphere whose radius is about 0.4 of its atom's shortest bond.", "A label such as O1 counts that element's sites, in the structure's order.", "r²SCAN binds monovalent Cu in oxides too weakly against divalent Cu and the metal, by about 0.1 eV for each Cu atom in our test against measurement. So it makes Cu₂O unstable against CuO and Cu, though the real one is stable.", "In our tests on oxides, the gap in r²SCAN with a U missed measured ones by 0.5 eV on average, and was about as often too wide as too narrow."], "caution": "Some of these results are doubtful; see the notes after them.", "structure": {"cell": {"a": 4.625, "b": 7.131, "c": 7.189, "alpha": 110.8, "beta": 101.53, "gamma": 92.31}, "sites": [["Cu", "1a", 0, 0, 0], ["Ni", "2i", 0.0338, 0.4333, 0.1791], ["Ge", "2i", 0.3991, 0.7661, 0.6142], ["Ge", "2i", 0.4635, 0.2372, 0.8224], ["O", "2i", 0.2038, 0.5496, 0.6147], ["O", "2i", 0.2227, 0.3955, 0.9347], ["O", "2i", 0.2387, 0.2041, 0.2342], ["O", "2i", 0.2553, -0.0013, 0.6745], ["O", "2i", 0.2613, 0.8111, 0.9951], ["O", "2i", 0.3579, 0.6859, 0.3418]], "relaxed_in": "r²SCAN+U (U = 2.4 eV on Ni)", "starting_structure": "a calculated one from the Open Quantum Materials Database"}, "values": {"magnetic_order": "antiferromagnetic", "kind_of_order_is_decided_in_this_method": true, "net_moment_μB_per_formula_unit": 0.0, "site_moments_μB": {"Cu": [0.14, -0.14], "Ni": [1.67, -1.67], "O1": [0.43, -0.43], "O3": [0.03, -0.03], "O5": [0.04, -0.04]}, "list_of_orders": [{"order": "the ground state's order (spins opposed in all of the Ni–Ni pairs at 3.01 Å, none at 4.62 Å and none at 5.76 Å)", "energy_meV_per_magnetic_atom": -4.4}, {"order": "spins opposed in none of the Ni–Ni pairs at 3.01 Å, all at 4.62 Å and none at 5.76 Å", "energy_meV_per_magnetic_atom": -4.1}, {"order": "parallel spins", "energy_meV_per_magnetic_atom": 0}, {"order": "spins opposed in all of the Ni–Ni pairs at 3.01 Å, all at 4.62 Å and none at 5.76 Å", "energy_meV_per_magnetic_atom": 0.6}]}, "ground_state": {"method": "r²SCAN+U", "program": "dft", "energy_above_hull_meV_per_atom": 160}, "notes_on_the_results": {"notes": ["By their coarse meshes of k-points, the list's energies can be several meV off.", "Spins are opposed in all of the Ni–Ni pairs at 3.01 Å. The spins form (0 1 −1) layers 3.0 Å apart, two up and two down.", "This is the lowest state found from 19 collinear starts. The list's distances and energies, per Ni, are from rougher runs with fewer k-points, on the structure relaxed from parallel spins. With the full k-points, and relaxed only where that promised a gain, this state lies 4.4 meV per Ni below parallel spins. Relaxing this order promised next to no gain, so its structure is the one to which the parallel start relaxed. The list leaves out further states, from +3.4 up."]}}